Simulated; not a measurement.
{"formula": "Ti2MoRh", "space_group": "P4/mmm", "property": "plasma frequency and Fermi velocity", "method": {"name": "r²SCAN", "program": "The DFT code and BoltzTraP2 26.3.1", "known_error": "In our tests on 28 metals, its plasma frequencies missed the measured ones by 13% in the median and were mostly too high, most of all in the magnets Fe and FeSn, at 1.7 and 2.6 times the measured."}, "notes": ["BoltzTraP2 interpolated the bands from 726 irreducible k-points. The sums over the Fermi surface are at 300 K, without spin–orbit coupling. The plasma frequency is Drude's, unscreened. All electrons are taken to have one mean free path λ, which isn't calculated. Correlations that make electrons heavier are left out."], "caution": "The crystal's structure or ground state is in some doubt; see the notes after the results.", "values": {"plasma_frequency_eV": 4.62, "rms_fermi_velocity_1e5_m_per_s": 3.87, "resistivity_times_mean_free_path_1e-16_ohm_m2": 10.1, "lowest_plasma_frequency_eV": 4.08, "highest_plasma_frequency_eV": 4.86, "resistivity_times_mean_free_path_along_best_axis_1e-16_ohm_m2": 8.84, "resistivity_times_mean_free_path_along_worst_axis_1e-16_ohm_m2": 14.1}, "structure": {"cell": {"a": 3.108, "c": 6.278}, "sites": [["Ti", "2g", 0, 0, 0.2474], ["Mo", "1c", 0.5, 0.5, 0], ["Rh", "1d", 0.5, 0.5, 0.5]], "relaxed_in": "r²SCAN", "starting_structure": "a calculated one from the Open Quantum Materials Database"}, "ground_state": {"method": "r²SCAN", "program": "dft", "energy_above_hull_meV_per_atom": 26, "magnetic_order": "none"}, "notes_on_the_results": {"notes": ["The plasma frequency is 4.86 eV in the ab plane and 4.08 along c, with a root mean square of 4.62. On their own k-mesh, these sums have 0.83 states per eV and atom at the Fermi level.", "The resistivity times λ is 8.84 × 10⁻¹⁶ Ω m² in the ab plane and 14.1 along c, with a harmonic mean of 10.1.", "The remaining notes are on the crystal's structure and ground state.", "Another structure of this formula, one from OQMD in space group P4/mmm too but with its atoms arranged differently, lies 9 meV per atom below the crystal."]}, "run_times": {"this_property": ["r²SCAN single point with band energies, 5 runs (4 atoms, 810 k-points): from 6 s (bands at 126 k-points) to 14 s (bands at 726 k-points) on 4 vCPUs (AMD EPYC), summing to 43 s.", "BoltzTraP2, band interpolation and Boltzmann transport, 3 runs (4 atoms, 5 bands): from 7 s (126 irreducible k-points) to 10 s (726 irreducible k-points) on 4 vCPUs (AMD EPYC), summing to 24 s.", "Together these used 4.5 vCPU-minutes."]}}